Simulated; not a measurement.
{"formula": "BaSrVS4", "space_group": "P2_1/m", "property": "orbital make-up of the electronic states", "method": {"name": "r²SCAN+rVV10, with Löwdin's projections of the states", "program": "our DFT code", "known_error": "In our tests on 61 crystals, our DFT code and VASP agreed within 0.05 eV on a centre and 1 point on a share nine times in ten, but another choice of orbitals often changes a share by 10 to 60% of itself, and typically moves a centre by 0.1 eV, or by 0.3 for an early metal's d and 0.7 for a metal's p."}, "notes": ["Our DFT code projects the states on free atoms' orbitals, made orthogonal by Löwdin's method, and our own script averages over energy, so counts and shares are approximate.", "A shell's centre is the mean energy of the middle 80% of its filled states, over all its element's atoms, and its marks are the means around their 10% and 90% points. Its count includes its share of the bonds, so a formally empty shell has one too.", "Energies are from the valence-band top, and states are counted down to −17 eV. A shell may have gaps between its marks, so its centre is a mean and needn't be a level. Weight in a distant band can pull a mark far out, and the centre too.", "The shares of the highest filled and the lowest empty state are means over any states that are degenerate with them. Those within 0.3 eV can differ, since a flatter band nearby can outweigh that state.", "The rest of the states lies in shells that aren't named, such as most elements' outer s, or in no orbital, as between the atoms. Most metals' empty p shells aren't projected on, so their neighbours' counts and shares take in part of that weight.", "The empty d shells of Ba and Sr are projected on for the shares, and not for the counts.", "The d shells of Ba and Sr are wide enough to take in part of the neighbours' states, so their weight in the filled states can be too high.", "These states are calculated without spin–orbit coupling, which would split Ba 5p.", "The remaining notes are on the crystal's structure and ground state.", "r²SCAN+rVV10 can choose the wrong magnetic order, or give one to a crystal that really has none."], "caution": "The crystal's structure or ground state is in some doubt; see the notes after the results.", "structure": {"cell": {"a": 6.709, "b": 6.574, "c": 8.678, "beta": 108.63}, "sites": [["Ba", "2e", 0.213, 0.25, 0.4254], ["Sr", "2e", 0.2781, 0.25, 0.9527], ["V", "2e", 0.7135, 0.25, 0.8028], ["S", "2e", 0.8899, 0.25, 0.0634], ["S", "2e", 0.9149, 0.25, 0.6432], ["S", "4f", 0.5073, 0.0054, 0.2546]], "relaxed_in": "r²SCAN+rVV10", "starting_structure": "a calculated one from the Alexandria database"}, "values": {"filled_shells": {"Ba 5p": {"electrons_per_atom": 6.0, "centre_eV": -13.43, "lower_mark_eV": -14.1, "upper_mark_eV": -12.4}, "V 3d": {"electrons_per_atom": 3.7, "centre_eV": -3.13, "lower_mark_eV": null, "upper_mark_eV": -0.2}, "S 3p": {"electrons_per_atom": 5.0, "centre_eV": -3.23, "lower_mark_eV": -4.4, "upper_mark_eV": -2.0}}, "shares_within_0.3_eV_of_the_valence_band_top_percent": {"V 3d": 64, "S 3p": 27, "Ba 5d": 3, "Sr 4d": 2, "the rest": 3}, "shares_within_0.3_eV_of_the_conduction_band_bottom_percent": {"V 3d": 67, "S 3p": 24, "Ba 5d": 3, "Sr 4d": 3, "the rest": 4}, "shares_of_the_highest_filled_state_percent": {"V 3d": 63, "S 3p": 31, "Sr 4d": 3, "Ba 5d": 1, "the rest": 2}, "shares_of_the_lowest_empty_state_percent": {"V 3d": 67, "S 3p": 22, "Ba 5d": 6, "Sr 4d": 2, "the rest": 3}, "other_spins_edge_below_the_valence_band_top_eV": 1.54, "other_spins_edge_above_the_conduction_band_bottom_eV": 0.63, "top_and_bottom_have_opposite_spins": false}, "ground_state": {"method": "r²SCAN+rVV10", "program": "our DFT code", "energy_above_hull_meV_per_atom": 41, "magnetic_order": "ferromagnetic", "kind_of_order_is_decided_in_this_method": false}, "notes_on_the_results": {"notes": ["Part of V 3d lies far down, among the s bands, which pull its lower mark down to −6.1 eV, so that isn't given as a value.", "The highest energy at which Ba 5p holds most of the states is −13.25 eV, with no empty range between that and the next filled states.", "The remaining notes are on the crystal's structure and ground state.", "The magnetic order is undecided, since an order that lay near or below parallel spins in rougher runs has no final run on this structure.", "A distortion to a lower symmetry strains the crystal by up to 0.5% and shifts atoms by up to 0.03 Å, which is averaged out in the structure that is given.", "Calculated moments can open a gap as narrow as this crystal's in one that is really a metal, as r²SCAN's do in TaSe₂, though a real gap may also be wider."]}, "run_times": {"this_property": ["Our DFT code, r²SCAN+rVV10 single point with density of states, 2 runs (28 atoms, 45 k-points, 324-point k-mesh for the density of states, spin-polarised): 6.8 to 7.3 min each on 16 vCPUs (AMD EPYC).", "Of these, the runs added for the analysis of the shells (methods run: r²SCAN+rVV10) used 1.9 vCPU-hours.", "Of these, the runs added for the analysis of the band edges (methods run: r²SCAN+rVV10) used 1.8 vCPU-hours.", "A calculation may also rest on runs that weren't added for it."]}}